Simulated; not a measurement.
{"material": "amorphous Ni₆₃Si₂₀B₁₇", "nominal_atomic_percent": {"B": 17.0, "Ni": 63.0, "Si": 20.0}, "how_its_cells_were_made": "The learned potential PET-MAD-S 1.6 cooled 6 melts of about 100 atoms (starting temperature 2300 to 2600 K) at 64 to 71 K/ps, with its pressure corrected to DFT's, to 45% of their starting temperature, and then to 300 K in a few ps. VASP, in r²SCAN at one k-point, without spin, then relaxed each glass's atoms and volume at 0 K. So fast a quench leaves more disorder than a real glass has, and the composition may really crystallise or unmix.", "cell": "Number 2 of 6. One cell's values scatter about the glass's.", "atoms_in_the_cell": {"B": 18, "Ni": 64, "Si": 20}, "structure": {"method": "A learned potential's quench, relaxed in r²SCAN by VASP.", "cubic_cell_side_angstrom": 10.099, "positions_angstrom": {"B": [[2.3, 0.13, 9.33], [0.81, 1.89, 7.55], [5.66, 8.37, 8.46], [9.57, 7.93, 4.5], [9.27, 1.33, 0.65], [9.33, 2.53, 5.19], [9.81, 5.29, 6.48], [2.72, 7.24, 8.6], [4.22, 9.83, 1.06], [7.27, 8.79, 1.43], [8.21, 4.5, 10.07], [3.85, 3.27, 8.94], [4.78, 4.72, 8.98], [2.86, 2.52, 1.11], [1.03, 9.44, 0.22], [7.42, 2.49, 2.76], [6.09, 1.41, 3.21], [3.69, 3.65, 2.66]], "Ni": [[1.28, 8.57, 3.7], [4.5, 3.77, 0.73], [2.72, 7.56, 6.64], [8.87, 9.36, 0.3], [3.97, 2.71, 7.06], [5.56, 8.5, 0.26], [0.52, 7.81, 1.17], [7.64, 1.68, 4.63], [9.68, 3.16, 9.28], [1.02, 1.69, 5.5], [3.58, 8.8, 2.66], [4.32, 5.58, 2.49], [5.62, 8.37, 6.52], [8.81, 8.39, 2.68], [6.91, 4.84, 1.49], [3.19, 6.02, 0.0], [0.8, 3.81, 7.19], [0.3, 6.34, 3.14], [9.68, 1.98, 3.32], [5.77, 0.13, 4.75], [8.25, 3.99, 6.15], [6.34, 5.81, 4.51], [3.19, 6.98, 4.27], [0.96, 6.36, 7.64], [8.57, 3.09, 1.32], [2.23, 4.92, 3.65], [8.83, 6.16, 5.05], [3.93, 1.31, 9.76], [5.68, 4.64, 7.01], [6.28, 7.3, 2.4], [3.07, 4.87, 7.82], [5.79, 9.69, 2.39], [9.83, 5.38, 0.75], [0.3, 4.15, 4.84], [4.07, 1.92, 4.67], [1.25, 8.71, 8.32], [6.43, 1.98, 6.76], [0.3, 0.78, 9.12], [9.46, 9.93, 4.73], [4.7, 6.72, 8.32], [7.49, 7.76, 8.33], [9.42, 8.07, 6.6], [6.7, 5.28, 9.1], [0.79, 2.27, 1.14], [3.87, 9.11, 8.37], [8.14, 4.05, 3.66], [2.78, 8.39, 0.29], [3.45, 9.38, 5.26], [5.79, 2.76, 9.04], [7.9, 1.41, 9.39], [8.95, 5.41, 8.32], [2.02, 2.6, 9.03], [7.45, 8.16, 4.82], [7.92, 0.68, 2.07], [4.26, 4.47, 4.82], [6.27, 0.06, 8.31], [2.08, 4.37, 1.29], [7.91, 7.01, 0.57], [2.07, 2.56, 3.16], [2.3, 0.49, 1.35], [8.98, 1.67, 6.99], [2.38, 0.66, 7.38], [4.3, 1.57, 2.2], [5.66, 3.43, 3.0]], "Si": [[1.25, 4.78, 9.26], [9.66, 7.39, 9.21], [2.37, 6.81, 2.07], [8.8, 9.67, 8.15], [6.04, 0.93, 0.49], [0.18, 0.03, 2.25], [2.43, 0.48, 3.72], [7.23, 6.35, 6.64], [5.38, 6.2, 0.58], [2.42, 3.5, 5.57], [8.16, 6.15, 2.81], [4.51, 6.33, 6.02], [0.23, 4.05, 2.57], [7.51, 10.0, 6.16], [7.72, 3.35, 8.18], [1.21, 9.36, 5.99], [5.19, 8.08, 4.18], [6.2, 3.45, 5.13], [1.18, 6.44, 5.29], [4.6, 0.58, 6.74]]}}, "density": {"method": "The volume that VASP's r²SCAN gave after the learned potential's quench.", "known_error": "Against 31 measured amorphous metals it was 3% high on average, and its root-mean-square error in a change was 9%.", "g_per_cm3": 7.28}, "resistivity": {"method": "Calculated by the Kubo–Greenwood formula, in r²SCAN without spin, by our plane-wave PAW DFT code, at 500 eV on a shifted 3×3×3 mesh. The formula's delta function is broadened to a half-width of 0.1 eV at 1/e of its height. The conductivity is averaged over the axes. The structure is VASP's relaxed one, with no thermal motion, so the temperature enters only by the Fermi function. Spin–orbit coupling, localisation beyond the cell, and a real sample's impurities, voids and surfaces are left out.", "known_error": "It narrowly missed our bar on 93 measured amorphous metals with under 40% of Mn, Fe and Co. It was about 10% low on average, and the root-mean-square error of the logarithm was 26% (32% among films), against 53% for one constant. By a split made afterwards, the 71 that are based on transition metals give 21% against 28%, with 83% of clearly different pairs in the right order, where our bar is 85%. All ten that measure over 300 µΩ cm came out at 0.4 to 0.7 of that. Only one of the 93 held nitrogen, and none was a boride or phosphide of an early transition metal.", "at_300_k_microohm_cm": 176.0, "at_other_broadenings_microohm_cm": {"0.05 eV": 203.0, "0.2 eV": 174.0, "0.4 eV": 171.0}, "notes_on_the_results": {"cautions": ["Among the checked alloys that were calculated at 100 to 200 µΩ cm, one constant did as well as this method (22%), so a small difference from another such alloy may not be real."]}}, "density_of_states": {"method": "Our sums over the same levels, in r²SCAN without spin, by our plane-wave PAW DFT code, each broadened by exp(−x²/s²) with s = 0.15 eV, and counting both spins.", "known_error": "It wasn't checked against measurements. A measured Sommerfeld coefficient is larger than the bare one, by the electrons' coupling to vibrations and spins.", "at_the_fermi_level_per_ev_and_atom": 0.39}, "run_times": ["r²SCAN ground state and Kubo–Greenwood sums in our DFT code (102 atoms): 169 s on 16 vCPUs (AMD EPYC)."]}